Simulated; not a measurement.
{"formula": "Ce3CCl5", "space_group": "C2/c", "property": "band gap", "method": {"name": "HSE06, without phonons or spin–orbit coupling", "program": "dft", "known_error": "We have no test on such magnets, and in our tests on 44 magnetic insulators of 3d metals HSE06 missed the measured gap by 0.7 eV on average."}, "notes": ["The least direct gap is taken within one spin.", "HSE06's band edges were sought on its k-mesh, at points where the ground state's bands lie at or near their edges, and where its own levels pointed to a narrower gap. So a place that symmetry doesn't fix is usually taken from those bands, and is only rough.", "Coordinates of k are in the reciprocal axes of the conventional cell.", "The remaining notes are on the crystal's structure and ground state.", "r²SCAN+U can choose the wrong magnetic order, or give one to a crystal that really has none."], "caution": "The crystal's structure or ground state is in some doubt; see the notes after the results.", "structure": {"cell": {"a": 14.031, "b": 8.739, "c": 15.887, "beta": 97.55}, "sites": [["Ce", "8f", 0.1274, 0.0864, 0.437], ["Ce", "8f", 0.1423, 0.3555, 0.9538], ["Ce", "8f", 0.2178, 0.3727, 0.2026], ["C", "8f", 0.2293, 0.1187, 0.9292], ["Cl", "8f", 0.0182, 0.137, 0.5814], ["Cl", "8f", 0.0246, 0.3737, 0.0987], ["Cl", "8f", 0.1268, 0.0897, 0.2562], ["Cl", "8f", 0.1325, 0.3528, 0.7645], ["Cl", "8f", 0.2391, 0.3601, 0.4051]], "relaxed_in": "r²SCAN+U (U = 1 eV on Ce)", "starting_structure": "a calculated one from the Materials Project"}, "values": {"band_gap_eV": 3.22, "gap_type": "between opposite spins", "valence_top_at": "Γ", "conduction_bottom_at": "near k = (0, 0.67, 0)", "least_direct_gap_eV": 3.29, "least_direct_gap_at": "zone-boundary point k = (0.5, 0.5, 0)", "sizes_of_the_largest_moments_within_atomic_spheres_μB": {"Ce": 0.94}}, "ground_state": {"method": "r²SCAN+U", "program": "dft", "energy_above_hull_meV_per_atom": 0, "band_gap_eV": 1.44, "magnetic_order": "ferromagnetic", "kind_of_order_is_decided_in_this_method": false}, "notes_on_the_results": {"notes": ["The valence top is in the minority spin, and the conduction bottom in the other.", "The remaining notes are on the crystal's structure and ground state.", "The magnetic order is undecided, since the runs disagree on how the lowest states rank."]}, "run_times": {"this_property": ["HSE06 single point with band energies, with its SCF unconverged (36 atoms, 9 k-points, bands at 5 k-points, spin-polarised): 3.5 min on 32 vCPUs (AMD EPYC).", "HSE06 single point with band energies (36 atoms, 9 k-points, bands at 5 k-points, spin-polarised): 3.0 h on 32 vCPUs (AMD EPYC).", "Together these used 97 vCPU-hours."]}}